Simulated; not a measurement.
{"formula": "SnNb(PO4)3", "space_group": "R3c", "property": "surface energy and band edges", "of": {"face": "(1 1 -2 3)", "terminations": ["O, with O at 0.33 Å and NbO at 0.44 Å beneath it as cut", "Sn, with O at 0.11 Å and O at 0.30 Å beneath it as cut"]}, "method": {"name": "r²SCAN on a slab", "program": "dft"}, "notes": ["The slab's two sides differ, so its energy and stress are their means, and any pair of numbers is in the order of the terminations.", "The slab is bare and stoichiometric. A learned potential (PET-OMat) chose its cut.", "The values leave out spin–orbit coupling.", "The remaining notes are on the crystal's structure and ground state.", "In a wide-gap oxide of Ti, V, Nb, Ta, Mo or W, the gap in r²SCAN is typically 0 to 15% below the measured edge of absorption, by our tests."], "caution": "Some of these results are doubtful; see the notes after them.", "structure": {"cell": {"a": 8.679, "c": 22.461}, "sites": [["Sn", "6a", 0, 0, -0.0006], ["Nb", "6a", 0, 0, 0.2125], ["P", "18b", 0.0028, 0.2862, 0.1044], ["O", "18b", 0.0368, 0.2013, 0.7609], ["O", "18b", 0.0392, 0.209, 0.0493], ["O", "18b", 0.1575, 0.4716, 0.1132], ["O", "18b", 0.1666, 0.4689, 0.8259]], "relaxed_in": "r²SCAN", "starting_structure": "a calculated one from the Materials Project", "slab": {"atoms": 170, "thickness_A": 18.8, "surface_cell": {"a": 9.01, "b": 15.03, "gamma": 73.9}}}, "values": {"mean_surface_energy_J_per_m2": null, "ionisation_energy_eV": null, "electron_affinity_eV": null}, "ground_state": {"method": "r²SCAN", "program": "dft", "energy_above_hull_meV_per_atom": 0, "magnetic_order": "none"}, "notes_on_the_results": {"notes": ["As cut, the slab has an electric field inside, from a polar cut or from charge that passes between its sides, and it wasn't relaxed. Another termination of this face needn't have one. Such a field tilts a slab's levels, and makes its energy depend on its thickness. So its figures are unreliable, and none is given as a value.", "The cut breaks 3.8 Sn–O (2.01 Å), 3.1 Nb–O (1.94 to 2.00 Å) and 0.8 P–O (1.54 Å) bonds per nm², for the two new faces together."], "on_the_method": {"known_error": "None applies, since it gives no value."}}, "run_times": {"this_property": ["The learned potential PET-OMat, first guess at the structure, which DFT may not use (34 atoms): 11 s on 4 vCPUs (AMD EPYC).", "The learned potential PET-OMat, screening and relaxations of candidate slabs, 6 runs: from 3.8 min (at most 128 atoms, 1 face) to 17 min (at most 200 atoms, 5 faces) on 16 vCPUs (AMD EPYC), summing to 61 min.", "r²SCAN single point, 22 runs: from 14 s (34 atoms, 42 k-points) to 10 min (170 atoms, 24 k-points, cell with vacuum) on 16 vCPUs, summing to 64 min.", "r²SCAN single point, 3 runs (34 atoms, 36 k-points): 45 s to 1.7 min each on 4 vCPUs (Intel Xeon), summing to 3.8 min.", "r²SCAN relaxation in a fixed cell, 5 runs (cell with vacuum): from 44 s (68 atoms, 4 k-points, 10 steps) to 5.7 min (102 atoms, 20 k-points, 12 steps) on 16 vCPUs (AMD EPYC), summing to 13 min.", "HSE06 single point, 3 runs: from 23 s (34 atoms, 16 k-points) to 3.7 min (68 atoms, 9 k-points, cell with vacuum) on 16 vCPUs (AMD EPYC), summing to 7.7 min.", "r²SCAN single point with band energies (34 atoms, 16 k-points, bands at 1 k-point): 12 s on 4 vCPUs (Intel Xeon).", "r²SCAN single point with band energies (170 atoms, 12 k-points, bands at 14 k-points, cell with vacuum): 6.2 min on 16 vCPUs (AMD EPYC).", "Together these used 41 vCPU-hours.", "These runs were for 6 cuts of its faces together."]}}